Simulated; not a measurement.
{"formula": "Ni3AgO", "space_group": "Pm-3m", "property": "plasma frequency and Fermi velocity", "method": {"name": "r²SCAN", "program": "The DFT code and BoltzTraP2 26.3.1", "known_error": "In our tests on 28 metals, its plasma frequencies missed the measured ones by 13% in the median and were mostly too high, most of all in the magnets Fe and FeSn, at 1.7 and 2.6 times the measured."}, "notes": ["BoltzTraP2 interpolated the bands from 189 irreducible k-points. The sums over the Fermi surface are at 300 K, without spin–orbit coupling, averaged over magnetic domains. The plasma frequency is Drude's, unscreened. All electrons are taken to have one mean free path λ, which isn't calculated. Correlations that make electrons heavier are left out.", "These are the figures of the magnetic order that is given, and can change much with that order."], "caution": "The crystal's structure or ground state is in some doubt; see the notes after the results.", "structure": {"cell": {"a": 3.842}, "sites": [["Ni", "3c", 0, 0.5, 0.5], ["Ag", "1a", 0, 0, 0], ["O", "1b", 0.5, 0.5, 0.5]], "relaxed_in": "r²SCAN", "starting_structure": "a calculated one from the Alexandria database"}, "values": {"plasma_frequency_eV": 3.13, "rms_fermi_velocity_1e5_m_per_s": 2.95, "resistivity_times_mean_free_path_1e-16_ohm_m2": 15.6}, "ground_state": {"method": "r²SCAN", "program": "dft", "energy_above_hull_meV_per_atom": 305, "magnetic_order": "antiferromagnetic"}, "notes_on_the_results": {"notes": ["On their own k-mesh, these sums have 0.49 states per eV and atom at the Fermi level.", "The remaining notes are on the crystal's structure and ground state.", "DFT often gives a metal weak moments that the real one lacks, so this one's may not be real.", "In its magnetic order, a distortion strains the crystal by up to 1.9%, which is averaged out in the structure that is given."]}, "run_times": {"this_property": ["r²SCAN single point with band energies, 3 runs (10 atoms, 9×9×9 k-mesh, spin-polarised): from 12 s (bands at 85 k-points) to 22 s (bands at 320 k-points) on 16 vCPUs (AMD EPYC), summing to 49 s.", "BoltzTraP2, band interpolation and Boltzmann transport, 2 runs (10 atoms, 12 bands): 6 s (85 irreducible k-points) and 6 s (189 irreducible k-points) on 4 vCPUs (AMD EPYC).", "Together these used 14 vCPU-minutes."]}}